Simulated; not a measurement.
{"formula": "Sc5Se6", "space_group": "C2/m", "property": "surface energy and work function", "of": {"face": "(1 0 -1)", "termination": "Sc5Se6, with Sc5Se6 at 2.72 Å beneath it as cut"}, "method": {"name": "r²SCAN on a slab", "program": "dft", "known_error": "In our r²SCAN tests, work functions were 0.2 eV too low on average and up to 0.7 (37 faces of 16 crystals), and five elements' mean surface energies within 21% of measurement; compounds' are untested."}, "notes": ["The surface stress is rough: in our test on one face of a metal, it went from 0.8 to 1.9 N/m with the mesh and the thickness.", "The cut breaks 11.3 Sc–Se (2.71 to 2.75 Å) bonds per nm², for the two new faces together.", "The slab is bare and stoichiometric. A learned potential (PET-OMat) chose its cut and starting positions, from which r²SCAN relaxed it. A reconstruction may have been missed, and no other thickness was tried."], "values": {"surface_energy_J_per_m2": 0.5, "work_function_eV": 3.36, "tensile_surface_stress_averaged_over_directions_N_per_m": 1.4, "outer_atoms_move_out_from_slab_middle_A": {"Se": {"least": 0.1, "greatest": 0.41}, "Sc": -0.22}}, "structure": {"cell": {"a": 6.651, "b": 11.497, "c": 6.654, "beta": 109.53}, "sites": [["Sc", "2a", 0, 0, 0], ["Sc", "4g", 0, 0.3354, 0], ["Sc", "4h", 0, 0.1648, 0.5], ["Se", "4i", 0.2521, 0, 0.7463], ["Se", "8j", 0.2486, 0.3341, 0.7491]], "relaxed_in": "r²SCAN", "starting_structure": "a calculated one from the Alexandria database", "slab": {"atoms": 44, "thickness_A": 10.9, "surface_cell": {"a": 7.68, "b": 11.5, "gamma": 90.0}}}, "ground_state": {"method": "r²SCAN", "program": "dft", "energy_above_hull_meV_per_atom": 0, "magnetic_order": "none"}, "run_times": {"this_property": ["The learned potential PET-OMat, first guess at the structure, which DFT may not use (11 atoms): 10 s on 4 vCPUs (AMD EPYC).", "The learned potential PET-OMat, screening and relaxations of candidate slabs, 3 runs (at most 112 atoms): from 23 s (1 face) to 4.2 min (17 faces) on 16 vCPUs, summing to 5.1 min.", "r²SCAN relaxation in a fixed cell, 3 runs (cell with vacuum, 4 steps): from 38 s (22 atoms, 36 k-points) to 66 s (44 atoms, 20 k-points) on 16 vCPUs (AMD EPYC), summing to 2.8 min.", "r²SCAN single point (44 atoms, 40 k-points, cell with vacuum): 5.1 min on 4 vCPUs (Intel Xeon).", "r²SCAN single point (11 atoms, 960 k-points): 4 s on one H100 GPU.", "r²SCAN single point, 4 runs: from 28 s (11 atoms, 891 k-points) to 75 s (44 atoms, 35 k-points, cell with vacuum) on 16 vCPUs (AMD EPYC), summing to 3.3 min.", "Together these used 3.3 vCPU-hours and 4 s of an H100.", "These runs were for 3 cuts of its faces together."]}}